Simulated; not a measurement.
{"formula": "SrPd5Sn3", "space_group": "Cmcm", "property": "Mössbauer parameters", "of": {"nucleus": "119Sn"}, "method": {"name": "r²SCAN", "program": "dft", "known_error": "In our tests its isomer shifts missed 27 measured ones by 0.12 mm/s on average, and its splittings were typically a quarter off, and too large for tin(II)."}, "notes": ["The parameters are for atoms at rest. Velocities are for the γ ray of 23.87 keV. The splitting has the sign of eQVzz, for the excited level's tabulated quadrupole moment Q of −132 mb (Stone, IAEA, INDC(NDS)-0833, 2021). A site's number counts its element's sites in the structure's order.", "The isomer shift is against CaSnO₃ or SnO₂, from the density at the nucleus by a straight line that is fitted to the measured shifts of 27 sites. How well it ranks similar crystals hasn't been tested.", "Spin–orbit coupling is left out, which can move the gradients at and beside Sn. In our tests it moved some heavy elements' by next to nothing, and Bi's in Bi₂Se₃ by over half."], "structure": {"cell": {"a": 4.146, "b": 13.761, "c": 13.379}, "sites": [["Sr", "4c", 0, 0.1631, 0.25], ["Pd", "4a", 0, 0, 0], ["Pd", "8f", 0, 0.1927, 0.5713], ["Pd", "8f", 0, 0.4558, 0.1438], ["Sn", "4c", 0, 0.8935, 0.25], ["Sn", "8f", 0, 0.3772, 0.5406]], "relaxed_in": "r²SCAN", "starting_structure": "a calculated one from the Alexandria database"}, "values": {"sites": {"Sn1": {"isomer_shift_mm_per_s": 1.74, "quadrupole_splitting_mm_per_s": -0.78, "Vzz_1e21_V_per_m2": 9.36, "asymmetry": 0.1, "Vzz_axis": "along b"}, "Sn2": {"isomer_shift_mm_per_s": 1.75, "quadrupole_splitting_mm_per_s": 0.77, "Vzz_1e21_V_per_m2": -9.13, "asymmetry": 0.27, "Vzz_axis": "at 13° to its shortest bond (to Pd)"}}, "mean_isomer_shift_mm_per_s": 1.75}, "ground_state": {"method": "r²SCAN", "program": "dft", "energy_above_hull_meV_per_atom": 40, "magnetic_order": "none"}, "notes_on_the_results": {"notes": ["By Löwdin's projections, Sn1's valence shell holds 1.38 s and 2.77 p electrons, of which the p orbital along the axis of Vzz holds 0.92 electrons, and the two across it 0.93 each on average; Sn2's valence shell holds 1.39 s and 2.75 p electrons, of which the p orbital along the axis of Vzz holds 0.96 electrons, and the two across it 0.89 each on average. These counts move charge from anions to cations, so they compare only between sites with like neighbours, and to about 0.03 electron. In our tests an imbalance of under 0.2 electron followed the gradient poorly. In a few test crystals an s electron was worth about +3.6 mm/s of shift, and a p electron −0.4."]}, "run_times": {"this_property": ["r²SCAN single point with electric field gradients, 2 runs (18 atoms): 34 s (576 k-points) and 37 s (240 k-points) on 16 vCPUs.", "r²SCAN single point (18 atoms, 240 k-points): 39 s on 16 vCPUs (Intel Xeon).", "Together these used 29 vCPU-minutes."]}}